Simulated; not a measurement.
{"formula": "Pd3Pt", "space_group": "Pmm2", "property": "band gap", "method": {"name": "HSE06, without phonons or spin–orbit coupling", "program": "dft", "known_error": "In our tests HSE06 closed several narrow gaps, of up to 0.3 eV, and an optical one of 0.75 eV. A zero can also be false where the real crystal has a lower symmetry."}, "notes": ["The remaining notes are on the crystal's structure and ground state.", "The magnetic orders were compared without spin–orbit coupling, which is strong on Pt, and can change which is lowest."], "caution": "The crystal's structure or ground state is in some doubt; see the notes after the results.", "structure": {"cell": {"a": 2.745, "b": 4.614, "c": 4.768}, "sites": [["Pd", "1a", 0, 0, 0], ["Pd", "1b", 0, 0.5, 0.3353], ["Pd", "1c", 0.5, 0, 0.5027], ["Pt", "1d", 0.5, 0.5, 0.8357]], "relaxed_in": "r²SCAN", "starting_structure": "a calculated one from the Alexandria database"}, "values": {"band_gap_eV": 0.0}, "ground_state": {"method": "r²SCAN", "program": "dft", "energy_above_hull_meV_per_atom": 42, "band_gap_eV": 0.0, "band_gap_with_spin_orbit_eV": 0.0, "magnetic_order": "ferromagnetic"}, "notes_on_the_results": {"notes": ["Neither spin has a gap at the Fermi level in HSE06.", "The remaining notes are on the crystal's structure and ground state.", "The crystal lies 42 meV per atom above another structure of this formula, one built by analogy with a form of LiPd₃, in space group Cmmm.", "DFT often gives a metal weak moments that the real one lacks, so this one's may not be real."]}, "run_times": {"this_property": ["HSE06 single point with band energies (4 atoms, 250 k-points, bands at 16 k-points, spin-polarised): 57 s on 16 vCPUs (AMD EPYC).", "HSE06 single point (4 atoms, 250 k-points, spin-polarised): 62 s on 16 vCPUs (Intel Xeon).", "Together these used 32 vCPU-minutes."]}}